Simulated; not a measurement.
{"formula": "Pt2BrCl", "space_group": "R3m", "property": "electric field gradients and quadrupole couplings", "method": {"name": "r²SCAN+rVV10", "program": "dft", "known_error": "In our tests on 74 crystals, 83 quadrupole couplings of various elements lay typically 10% from the measured ones, and within 25% four times in five, though small ones can be far off."}, "notes": ["The gradients are for atoms at rest. Vzz is the tensor's principal value of largest size. A coupling is the size of eQVzz/h, for the isotope's tabulated quadrupole moment Q (Stone, IAEA, INDC(NDS)-0833, 2021). A site's number counts its element's sites in the structure's order.", "Spin–orbit coupling is left out, which can move the gradients at and beside Pt. In our tests it moved some heavy elements' by next to nothing, and Bi's in Bi₂Se₃ by over half."], "caution": "Some of these results are doubtful; see the notes after them.", "structure": {"cell": {"a": 3.637, "c": 21.743}, "sites": [["Pt", "3a", 0, 0, 0], ["Pt", "3a", 0, 0, 0.266], ["Br", "3a", 0, 0, 0.5312], ["Cl", "3a", 0, 0, 0.7282]], "relaxed_in": "r²SCAN+rVV10", "starting_structure": "a calculated one from the Alexandria database"}, "values": {"sites": {"Pt1": {"Vzz_1e21_V_per_m2": null}, "Pt2": {"Vzz_1e21_V_per_m2": null}, "Br": {"Vzz_1e21_V_per_m2": -2.06, "asymmetry": 0.0, "isotope": "79Br", "quadrupole_coupling_size_MHz": 15.4, "highest_NQR_line_MHz": 7.69}, "Cl": {"Vzz_1e21_V_per_m2": -3.4, "asymmetry": 0.0, "Vzz_axis": "along c", "isotope": "35Cl", "quadrupole_coupling_size_MHz": 6.72, "highest_NQR_line_MHz": 3.36}}}, "ground_state": {"method": "r²SCAN+rVV10", "program": "dft", "energy_above_hull_meV_per_atom": 3, "magnetic_order": "none"}, "notes_on_the_results": {"notes": ["In 10²¹ V/m², Vzz comes out as −12.8 (asymmetry 0.00) at Pt1 and −12.5 (asymmetry 0.00) at Pt2. That isn't given as a value, since it's what is left of large parts that cancel, on which our codes have disagreed.", "By Löwdin's projections, Cl's p orbital along the axis of Vzz holds 1.82 electrons, and the two across it 1.77 each on average. These counts move charge from anions to cations, so they compare only between sites with like neighbours, and to about 0.03 electron. In our tests an imbalance of under 0.2 electron followed the gradient poorly.", "The remaining notes are on the crystal's structure and ground state.", "In our tests on compounds of Rh, Ir, Pd, Pt or Au with oxygen or a halogen, so narrow a gap in r²SCAN+rVV10 was typically 45 to 65% narrower than HSE06's, which may itself be too wide."]}, "run_times": {"this_property": ["r²SCAN+rVV10 single point with electric field gradients (4 atoms, 400 k-points): 15 s on 4 vCPUs (Intel Xeon).", "r²SCAN+rVV10 single point (4 atoms, 400 k-points): 10 s on 4 vCPUs (Intel Xeon).", "Together these used 1.7 vCPU-minutes."]}}